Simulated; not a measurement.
{"formula": "C6H7N3O2", "space_group": "P2_1/c", "property": "electric field gradients and quadrupole couplings", "method": {"name": "r²SCAN+rVV10", "program": "dft", "known_error": "In our tests on 74 crystals, 83 quadrupole couplings of various elements lay typically 10% from the measured ones, and within 25% four times in five, though small ones can be far off."}, "notes": ["The gradients are for atoms at rest. Vzz is the tensor's principal value of largest size. A coupling is the size of eQVzz/h, for the isotope's tabulated quadrupole moment Q (Stone, IAEA, INDC(NDS)-0833, 2021). A site's number counts its element's sites in the structure's order.", "Our tests had no ²H, and no ¹⁴N in a molecule. Where water or a CH₃, NH₃ or NH₄ group turns, a measured coupling is an average, and can be far smaller.", "The remaining notes are on the crystal's structure and ground state.", "In a crystal of molecules, the gap in r²SCAN+rVV10 was typically 35 to 45% narrower than by G₀W₀ in our tests."], "caution": "Some of these results are doubtful; see the notes after them.", "values": {"sites": {"C1": {"Vzz_1e21_V_per_m2": 1.64, "asymmetry": 0.54}, "C2": {"Vzz_1e21_V_per_m2": 3.4, "asymmetry": 0.78}, "C3": {"Vzz_1e21_V_per_m2": 3.19, "asymmetry": 0.41}, "C4": {"Vzz_1e21_V_per_m2": 0.63, "asymmetry": 0.65}, "C5": {"Vzz_1e21_V_per_m2": 2.79, "asymmetry": 0.16}, "C6": {"Vzz_1e21_V_per_m2": 2.89, "asymmetry": 0.86}, "H1": {"Vzz_1e21_V_per_m2": 2.87, "asymmetry": 0.1, "isotope": "2H", "quadrupole_coupling_size_MHz": 0.198, "highest_NQR_line_MHz": 0.153}, "H2": {"Vzz_1e21_V_per_m2": 3.31, "asymmetry": 0.18, "isotope": "2H", "quadrupole_coupling_size_MHz": 0.229, "highest_NQR_line_MHz": 0.182}, "H3": {"Vzz_1e21_V_per_m2": 2.9, "asymmetry": 0.04, "isotope": "2H", "quadrupole_coupling_size_MHz": 0.201, "highest_NQR_line_MHz": 0.153}, "H4": {"Vzz_1e21_V_per_m2": 2.81, "asymmetry": 0.12, "isotope": "2H", "quadrupole_coupling_size_MHz": 0.194, "highest_NQR_line_MHz": 0.151}, "H5": {"Vzz_1e21_V_per_m2": 3.49, "asymmetry": 0.16, "isotope": "2H", "quadrupole_coupling_size_MHz": 0.241, "highest_NQR_line_MHz": 0.191}, "H6": {"Vzz_1e21_V_per_m2": 3.48, "asymmetry": 0.14, "isotope": "2H", "quadrupole_coupling_size_MHz": 0.24, "highest_NQR_line_MHz": 0.188}, "H7": {"Vzz_1e21_V_per_m2": 3.48, "asymmetry": 0.17, "isotope": "2H", "quadrupole_coupling_size_MHz": 0.241, "highest_NQR_line_MHz": 0.19}, "O1": {"Vzz_1e21_V_per_m2": 20.9, "asymmetry": 0.93, "isotope": "17O", "quadrupole_coupling_size_MHz": 12.9, "highest_NQR_line_MHz": 3.45}, "O2": {"Vzz_1e21_V_per_m2": 20.4, "asymmetry": 0.99, "isotope": "17O", "quadrupole_coupling_size_MHz": 12.6, "highest_NQR_line_MHz": 3.35}, "N1": {"Vzz_1e21_V_per_m2": -7.21, "asymmetry": 0.31, "Vzz_axis": "at 79° to the line to its nearest atom, an H", "isotope": "14N", "quadrupole_coupling_size_MHz": 3.56, "highest_NQR_line_MHz": 2.94}, "N2": {"Vzz_1e21_V_per_m2": -7.17, "asymmetry": 0.44, "Vzz_axis": "at 80° to the line to its nearest atom, an H", "isotope": "14N", "quadrupole_coupling_size_MHz": 3.55, "highest_NQR_line_MHz": 3.05}, "N3": {"Vzz_1e21_V_per_m2": 2.25, "asymmetry": 0.7, "Vzz_axis": "at 31° to its shortest bond (to O)", "isotope": "14N", "quadrupole_coupling_size_MHz": 1.11, "highest_NQR_line_MHz": 1.03}}}, "structure": {"cell": {"a": 4.447, "b": 10.563, "c": 14.013, "beta": 104.45}, "sites": [["C", "4e", 0.0059, 0.0271, 0.329], ["C", "4e", 0.0132, 0.0643, 0.232], ["C", "4e", 0.1953, 0.0865, 0.4078], ["C", "4e", 0.2233, 0.1566, 0.219], ["C", "4e", 0.4008, 0.1834, 0.3954], ["C", "4e", 0.4224, 0.2176, 0.2984], ["H", "4e", 0.1532, 0.0465, 0.6608], ["H", "4e", 0.2055, 0.5506, 0.4132], ["H", "4e", 0.193, 0.0617, 0.4824], ["H", "4e", 0.2317, 0.1831, 0.145], ["H", "4e", 0.3594, 0.0421, 0.8352], ["H", "4e", 0.2069, 0.6626, 0.6637], ["H", "4e", 0.3496, 0.69, 0.7885], ["O", "4e", 0.2431, 0.6679, 0.5274], ["O", "4e", 0.4495, 0.708, 0.9374], ["N", "4e", 0.1763, 0.507, 0.3469], ["N", "4e", 0.3842, 0.6911, 0.7198], ["N", "4e", 0.4238, 0.7572, 0.5199]], "relaxed_in": "r²SCAN+rVV10", "starting_structure": "a measured one from the Crystallography Open Database"}, "ground_state": {"method": "r²SCAN+rVV10", "program": "dft", "energy_above_hull_meV_per_atom": 319, "magnetic_order": "none"}, "notes_on_the_results": {"notes": ["By Löwdin's projections, N1's p orbital along the axis of Vzz holds 1.66 electrons, and the two across it 1.28 each on average; N2's p orbital along the axis of Vzz holds 1.66 electrons, and the two across it 1.28 each on average; N3's p orbital along the axis of Vzz holds 0.96 electrons, and the two across it 1.16 each on average. These counts move charge from anions to cations, so they compare only between sites with like neighbours, and to about 0.03 electron. In our tests such counts followed large changes of a gradient, but not always those of about 10%.", "Where the asymmetry is near 1, Vzz's sign and axis say little."]}, "run_times": {"this_property": ["r²SCAN+rVV10 single point with electric field gradients (72 atoms, 72 k-points): 28 s on 16 vCPUs (Intel Xeon).", "r²SCAN+rVV10 single point (72 atoms, 72 k-points): 90 s on 16 vCPUs (Intel Xeon).", "Together these used 31 vCPU-minutes."]}}